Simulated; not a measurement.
{"formula": "DyRuAsO", "space_group": "P4/nmm", "property": "relaxed structure and formation energy", "method": {"name": "r²SCAN", "program": "our DFT code", "known_error": "On compounds of trivalent lanthanides with 4f in the core in our tests, it missed measured volumes by 1.5% and five formation enthalpies by 0.1 eV per atom on average. Its competing phases and elements may have used one too. Put on one zero, their energies agreed within 0.13 meV per atom in nine of ten, but about one magnetic run in fifty ended in another state."}, "notes": ["A learned potential took the relaxation's first steps, and DFT finished it. No distortion of lower symmetry was looked for, except any that an order of spins or orbitals brings, so the crystal may be unstable against one.", "The hull is built from a list of measured and predicted phases of these elements, in the same method. Most of those were relaxed by a learned potential and then loosely by DFT, which in a few left the potential's cell as it was.", "The states at the Fermi level are averaged over about 0.1 eV.", "Our list of phases has no other structure of this formula, so none was compared.", "Dy is calculated as trivalent, with its 4f electrons held in the core, so their moment and levels are left out. Its PAW file is pslibrary's, regenerated with an added f projector that was set by agreement with VASP.", "Holding 4f in the core leaves false steps in formation energy from one lanthanide to the next. In our tests against measurement, and relative to La₂O₃, the sesquioxides in plain r²SCAN are bound too weakly by 0.4 eV for each Pr, 0.25 for Nd and 0.1 for Sm, and too strongly by up to 0.1 for Tb to Er and 0.2 for Tm. Gd's and Lu's, with 4f in the valence, are 0.15 and 0.2 too weak on that scale. The steps are smaller in alloys. The energy above the hull mostly cancels these steps. A frozen 4f shell overstates the lanthanides' contraction."], "structure": {"origin_choice": 2, "cell": {"a": 4.015, "c": 8.055}, "sites": [["Dy", "2c", 0.25, 0.25, 0.3708], ["Ru", "2a", 0.75, 0.25, 0], ["As", "2c", 0.25, 0.25, 0.8343], ["O", "2b", 0.75, 0.25, 0.5]], "relaxed_in": "r²SCAN", "before_relaxation": {"source": "a measured one from the Crystallography Open Database", "space_group": "P4/nmm", "origin_choice": 2, "cell": {"a": 4.017, "c": 8.033}, "sites": [["Dy", "2c", 0.25, 0.25, 0.3684], ["Ru", "2a", 0.75, 0.25, 0], ["As", "2c", 0.25, 0.25, 0.8325], ["O", "2b", 0.75, 0.25, 0.5]]}}, "values": {"formation_energy_eV_per_atom": -2.087, "energy_above_hull_meV_per_atom": 0, "band_gap_eV": 0.0, "states_at_fermi_level_per_eV_per_atom": 0.23, "unenhanced_sommerfeld_coefficient_mJ_per_K2_per_mol_of_atoms": 0.55, "density_g_per_cm3": 9.07, "volume_Å3_per_atom": 16.23, "magnetic_order_without_4f_moments": "none", "dimensions_of_bonding": 3, "is_polar": false, "nearest_neighbours_Å": {"Dy–O": 2.26, "Ru–As": 2.41}, "neighbours": {"Dy": "4 O at 2.26 Å and 4 As at 3.28 Å [1 more As at 3.73 Å]", "Ru": "4 As at 2.41 Å and 4 Ru at 2.84 Å [RuAs₄ tetrahedron]", "As": "4 Ru at 2.41 Å and 4 Dy at 3.28 Å", "O": "4 Dy at 2.26 Å"}, "shortest_distances_of_other_pairs_Å": {"Dy–Dy": 3.52, "Dy–Ru": 3.6}, "lowest_mixture_of_other_formulas": [{"formula": "Dy2O3", "space_group": "Ia-3", "share_of_atoms": 0.417, "formation_energy_eV_per_atom": -3.911, "structure_is_from": "the Materials Project"}, {"formula": "RuAs2", "space_group": "Pnnm", "share_of_atoms": 0.25, "formation_energy_eV_per_atom": -0.451, "structure_is_from": "the Materials Project"}, {"formula": "DyAs", "space_group": "Fm-3m", "share_of_atoms": 0.167, "formation_energy_eV_per_atom": -1.82, "structure_is_from": "the Materials Project"}, {"formula": "Ru", "share_of_atoms": 0.167}], "energy_above_that_mixture_meV_per_atom": -42}, "measured": ["Measured at 295 K: a = 4.017 Å and c = 8.033 Å (McGuire et al., Inorganic Chemistry, 2012; COD 4329931). The relaxed volume is 0.2% larger. In the measured cell, the relaxed fractional coordinates put every atom within 0.02 Å of its measured place.", "Measured: volume 16.20 Å³/atom (295 K, diffraction)."], "notes_on_the_results": {"notes": ["Through its 4 As and 4 O, Dy shares faces with 4 Dy, edges with 4 Dy and 4 Ru, and corners with 4 Dy and 8 Ru. Through its 4 As, Ru shares edges with 4 Dy and 4 Ru, and corners with 8 Dy and 4 Ru (Ru–As–Ru 113°).", "The formation energy is relative to hcp Dy (taken without spin, though weak 5d moments would lower that metal by about 20 meV per atom in r²SCAN with 4f frozen), hcp Ru, black As (not its usual form) and O₂ molecules.", "The relaxed crystal is itself among the listed phases, and the Materials Project or the COD lists a sample in its space group.", "No lower state came from starting with parallel spins.", "Its electrons could fill whole bands, but these overlap the next by at least 0.77 eV."]}, "run_times": {"relaxation_and_ground_state": ["Our DFT code, r²SCAN single point, 5 runs (8 atoms): from 9 s (216 k-points, light settings) to 16 s (648 k-points) on 4 vCPUs (AMD EPYC), summing to 57 s.", "Our DFT code, r²SCAN relaxation (8 atoms, 294 k-points, 7 steps): 27 s on 4 vCPUs (AMD EPYC).", "Our DFT code, r²SCAN relaxation (8 atoms, 648 k-points, 6 steps): 15 s on 16 vCPUs (AMD EPYC).", "Our DFT code, r²SCAN single point with band energies (8 atoms, 384 k-points, bands at 160 k-points): 17 s on 4 vCPUs (AMD EPYC).", "Together these used 11 vCPU-minutes."]}}